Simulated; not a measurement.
{"formula": "CaHfSiO5", "space_group": "C2/c", "property": "band gap under pressure", "method": {"name": "r²SCAN, from cells of slightly less and more volume with the shape and atoms relaxed, at 0 K", "program": "dft", "known_error": "In our tests of r²SCAN on nine mostly stiff crystals without moments, the gap's dE/d ln V was on average 1.0 eV from the measured one and its dE/dP 7 meV per GPa, though a soft crystal's error per GPa can be many times that."}, "notes": ["The slopes leave out spin–orbit coupling, which can change them.", "The remaining notes are on the crystal's structure and ground state.", "The gap in r²SCAN is typically 20 to 30% too narrow, by our tests."], "caution": "Some of these results are doubtful; see the notes after them.", "values": {"gap_slope_with_pressure_meV_per_GPa": null, "gap_slope_with_log_volume_eV": null, "least_direct_gap_slope_with_log_volume_eV": -1.38, "hydrostatic_bulk_modulus_GPa": 111}, "structure": {"cell": {"a": 6.738, "b": 8.904, "c": 7.367, "beta": 113.47}, "sites": [["Ca", "4e", 0, 0.3342, 0.25], ["Hf", "4a", 0, 0, 0], ["Si", "4e", 0, 0.6795, 0.25], ["O", "4e", 0, 0.0867, 0.25], ["O", "8f", 0.1064, 0.2141, 0.6302], ["O", "8f", 0.1753, 0.4345, 0.907]], "relaxed_in": "r²SCAN", "starting_structure": "a calculated one from the Alexandria database"}, "ground_state": {"method": "r²SCAN", "program": "dft", "energy_above_hull_meV_per_atom": 7, "band_gap_eV": 5.59, "band_gap_with_spin_orbit_eV": 5.56, "magnetic_order": "none"}, "notes_on_the_results": {"notes": ["With 2% less and more volume (steps of 0.02 in ln V), and the shape and atoms relaxed, the pressure changes by +2.33 and −2.12 GPa, which is a bulk modulus of 111 GPa. Each 1% of volume changes a by 0.55%, b by 0.13% and c by 0.43%, and the angles too.", "The r²SCAN gap changes by +21 meV when squeezed and by −37 meV when stretched. Those make no single slope, as the top of the valence bands moves to another k-point when squeezed. The squeezed side alone gives a dE/d ln V of −1.06 eV and the stretched side −1.87, and neither counts as a result.", "The least direct gap changes by +26 meV when squeezed and by −29 meV when stretched, so its dE/d ln V is −1.38 eV and its dE/dP is 12.4 meV per GPa.", "Its elastic constants didn't settle whether the structure is mechanically stable, and these results are for it with its symmetry kept."]}, "run_times": {"this_property": ["r²SCAN relaxation in a fixed cell, 9 runs (16 atoms, 245 k-points): from 13 s (2 steps) to 31 s (5 steps) on 16 vCPUs (AMD EPYC), summing to 3.2 min.", "r²SCAN single point with band energies (16 atoms, 48 k-points, bands at 56 k-points): 21 s on 4 vCPUs (AMD EPYC).", "r²SCAN single point with band energies, 2 runs (16 atoms): 8 s (48 k-points, bands at 56 k-points) and 10 s (45 k-points, bands at 60 k-points) on 16 vCPUs (AMD EPYC).", "Together these used 58 vCPU-minutes."]}}